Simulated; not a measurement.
{"formula": "KCmCl4", "space_group": "P-1", "property": "electric field gradients and quadrupole couplings", "method": {"name": "r²SCAN+rVV10", "program": "dft", "known_error": "In our tests on 74 crystals, none a known magnet or with a U, 83 quadrupole couplings lay typically 10% from the measured ones, but small ones can be far off, and in four salts with nearly degenerate d orbitals Fe's Mössbauer splittings were mostly 1.6 to 3 times too large."}, "notes": ["The gradients are for atoms at rest. Vzz is the tensor's principal value of largest size. A coupling is the size of eQVzz/h, for the isotope's tabulated quadrupole moment Q (Stone, IAEA, INDC(NDS)-0833, 2021). A site's number counts its element's sites in the structure's order.", "Spin–orbit coupling is left out, which can move the gradients at and beside Cm. In our tests it moved some heavy elements' by next to nothing, and Bi's in Bi₂Se₃ by over half.", "The gradients are those of the magnetic state, whose order, uneven filling of the orbitals or slight distortion can give a site a gradient or an asymmetry that the structure's symmetry forbids. Where it makes a site's atoms differ, the largest is given. An NQR line leaves out the hyperfine field of that order, which would split it.", "The remaining notes are on the crystal's structure and ground state.", "Nearly all the compounds of Cm from which the hull is built are copies of like elements' compounds, so a missing competing phase is likelier than usual.", "The gap of a halide in r²SCAN+rVV10 is typically 25 to 35% too narrow, by our tests.", "With spin–orbit coupling a gap in r²SCAN+rVV10 is usually too narrow, so it needn't be nearer the real one than the gap without.", "r²SCAN+rVV10 can choose the wrong magnetic order, or give one to a crystal that really has none."], "caution": "Some of these results are doubtful; see the notes after them.", "values": {"sites": {"K": {"Vzz_1e21_V_per_m2": -0.72, "asymmetry": 0.79, "isotope": "39K", "quadrupole_coupling_size_MHz": 1.04, "highest_NQR_line_MHz": 0.573}, "Cm": {"Vzz_1e21_V_per_m2": null}, "Cl1": {"Vzz_1e21_V_per_m2": -5.66, "asymmetry": 0.13, "Vzz_axis": "at 86° to its shortest bond (to Cm)", "isotope": "35Cl", "quadrupole_coupling_size_MHz": 11.2, "highest_NQR_line_MHz": 5.6}, "Cl2": {"Vzz_1e21_V_per_m2": 3.74, "asymmetry": 0.92, "Vzz_axis": "at 31° to its shortest bond (to Cm)", "isotope": "35Cl", "quadrupole_coupling_size_MHz": 7.39, "highest_NQR_line_MHz": 4.18}, "Cl3": {"Vzz_1e21_V_per_m2": 3.69, "asymmetry": 0.56, "Vzz_axis": "towards a neighbouring Cm", "isotope": "35Cl", "quadrupole_coupling_size_MHz": 7.3, "highest_NQR_line_MHz": 3.84}, "Cl4": {"Vzz_1e21_V_per_m2": -4.7, "asymmetry": 0.57, "Vzz_axis": "at 88° to its shortest bond (to Cm)", "isotope": "35Cl", "quadrupole_coupling_size_MHz": 9.29, "highest_NQR_line_MHz": 4.89}}}, "structure": {"cell": {"a": 6.536, "b": 6.811, "c": 7.601, "alpha": 89.51, "beta": 91, "gamma": 80.83}, "sites": [["K", "2i", 0.2221, 0.2095, 0.0416], ["Cm", "2i", 0.2052, 0.7054, 0.4431], ["Cl", "2i", 0.0758, 0.4968, 0.7277], ["Cl", "2i", 0.0984, 0.9919, 0.6998], ["Cl", "2i", 0.3555, 0.7531, 0.1249], ["Cl", "2i", 0.4144, 0.2995, 0.4047]], "relaxed_in": "r²SCAN+rVV10", "starting_structure": "a guess, made by putting other elements into another crystal's structure, with its cell estimated from like compounds, by learned potentials and a fit to DFT's volumes"}, "ground_state": {"method": "r²SCAN+rVV10", "program": "dft", "energy_above_hull_meV_per_atom": 28, "magnetic_order": "antiferromagnetic"}, "notes_on_the_results": {"notes": ["In 10²¹ V/m², Vzz comes out as −21.9 (asymmetry 0.79) at Cm. That isn't given as a value, since the f shell may be partly filled, and this calculation can't be relied on for which of its orbitals are filled.", "By Löwdin's projections, Cl1's p orbital along the axis of Vzz holds 1.89 electrons, and the two across it 1.80 each on average; Cl2's p orbital along the axis of Vzz holds 1.77 electrons, and the two across it 1.86 each on average; Cl4's p orbital along the axis of Vzz holds 1.88 electrons, and the two across it 1.80 each on average. These counts move charge from anions to cations, so they compare only between sites with like neighbours, and to about 0.03 electron. In our tests an imbalance of under 0.2 electron followed the gradient poorly.", "Where the asymmetry is near 1, Vzz's sign and axis say little."]}, "run_times": {"this_property": ["r²SCAN+rVV10 single point with electric field gradients (12 atoms, 120 k-points, spin-polarised): 81 s on 16 vCPUs (Intel Xeon).", "r²SCAN+rVV10 single point (12 atoms, 120 k-points, spin-polarised): 86 s on 16 vCPUs (Intel Xeon).", "Together these used 45 vCPU-minutes."]}}